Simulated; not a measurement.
{"formula": "ErCu3Fe4O12", "space_group": "Im-3", "property": "electronic permittivity and Born charges", "method": {"name": "HSE06 perturbation theory, with the ions held, on the structure from r²SCAN+U (U = 2.5 eV on Fe), in its magnetic order", "program": "our DFT code", "known_error": "In our tests of HSE06 on 15 magnetic insulators, beside four in which it gave no value or didn't finish, the electronic permittivity was typically 6% from the measured one, and no crystal's mean error was much over 10%, except in two compounds of Eu, whose values were 20 and 51% too high, but no tested crystal had 4f in the core."}, "notes": ["The indices and the reflectance, at normal incidence, hold well below the gap and above the vibrations, and the polarisability is by Clausius and Mossotti's relation.", "Tensors have x along a and y in the plane of a and b, and a Born tensor is that of the atom at its site's listed position, with a row for each direction of the field.", "The structure's stability wasn't tested in HSE06.", "The remaining notes are on the crystal's structure and ground state.", "The measured crystal that matches it was made under high pressure, and may be only metastable at normal pressure.", "Er is calculated as trivalent, with its 4f electrons held in the core, so their moment and levels are left out. Its PAW file is pslibrary's, regenerated with an added f projector that was set by agreement with VASP.", "r²SCAN binds monovalent Cu in oxides too weakly against divalent Cu and the metal, by about 0.1 eV for each Cu atom in our test against measurement. So it makes Cu₂O unstable against CuO and Cu, though the real one is stable.", "In our tests on oxides, the gap in r²SCAN with a U missed measured ones by 0.5 eV on average, and was about as often too wide as too narrow.", "r²SCAN+U can choose the wrong magnetic order, or give one to a crystal that really has none."], "caution": "Some of these results are doubtful; see the notes after them.", "structure": {"cell": {"a": 7.353}, "sites": [["Er", "2a", 0, 0, 0], ["Cu", "6b", 0, 0.5, 0.5], ["Fe", "8c", 0.25, 0.25, 0.25], ["O", "24g", 0, 0.1643, 0.3075]], "relaxed_in": "r²SCAN+U (U = 2.5 eV on Fe)", "starting_structure": "a measured one from the Crystallography Open Database"}, "values": {"electronic_permittivity": 7.87, "refractive_index": 2.81, "principal_refractive_indices": [2.806, 2.806, 2.806], "birefringence": 0.0, "reflectance_below_the_gap": 0.225, "electronic_polarisability_Å3_per_formula_unit": 33.0, "electronic_permittivity_tensor": [[7.87, 0, 0], [0, 7.87, 0], [0, 0, 7.87]], "born_charges_e": [{"site": "Er", "mean": 4.35}, {"site": "Cu", "mean": 2.16, "tensor": [[3.6, 0, 0], [0, 1.24, 0], [0, 0, 1.65]]}, {"site": "Fe", "mean": 4.43, "tensor": [[4.43, -0.92, 0.32], [0.32, 4.43, -0.92], [-0.92, 0.32, 4.43]]}, {"site": "O", "mean": -2.38, "tensor": [[-3.04, 0, 0], [0, -1.74, 0.71], [0, 0.97, -2.36]]}]}, "ground_state": {"method": "r²SCAN+U", "program": "our DFT code", "energy_above_hull_meV_per_atom": 33, "magnetic_order_without_4f_moments": "antiferromagnetic"}, "notes_on_the_results": {"notes": ["The field's first k-mesh was too coarse, so HSE06's response is from a finer one.", "Where the gap without exact exchange is narrow or closed, as it is here, HSE06's electronic permittivity can be far off."]}, "run_times": {"this_property": ["Our DFT code, HSE06 single point (40 atoms, 3×3×3 k-mesh, spin-polarised): 5.6 min on 16 vCPUs (AMD EPYC).", "Our DFT code, HSE06 DFPT permittivity and Born charges with their ground state, 2 runs (40 atoms, spin-polarised): 39 min (3×3×3 k-mesh) and 2.6 h (5×5×5 k-mesh, 6×6×6 k-mesh for the field's response in a reduced basis, 2×2×2 k-mesh for the exact exchange in that response) on 32 vCPUs.", "Our DFT code, PBEsol+U single point (40 atoms, 3×3×3 k-mesh, spin-polarised): 23 s on 4 vCPUs (AMD EPYC).", "Our DFT code, PBEsol+U single point (40 atoms, 5×5×5 k-mesh, spin-polarised): 16 s on 16 vCPUs (AMD EPYC).", "Our DFT code, PBEsol+U single point with band energies, 2 runs (40 atoms, 5×5×5 k-mesh, spin-polarised): 32 s (bands at 9 k-points) and 46 s (bands at 37 k-points) on 16 vCPUs (AMD EPYC).", "Together these used 107 vCPU-hours."]}}